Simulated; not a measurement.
{"formula": "AgInSeS", "space_group": "Cc", "property": "point defect", "of": {"defect": "S vacancy"}, "method": {"name": "DD-RSH-CAM supercell at one k-point, with the atoms held where r²SCAN+rVV10 left them after a search in PBEsol, and corrected for its size", "program": "VASP 6.6.1, with our DFT code for the band gap and the permittivities, and pydefect 0.10.1 for the correction", "known_error": "Seven anion vacancies' levels were 0.2 eV from measured ones on average."}, "notes": ["Charges from +2 to −2 were calculated, in a supercell of 48 atoms whose images lie 11.1 Å apart. There, at one mean-value k-point, away from Γ, VASP relaxed 13 defect structures with PBEsol, and then, with r²SCAN+rVV10, the best at each charge that the defect held. A relaxation stops, often at its first step in the second functional, once it is predicted to gain under 4 meV more in the first or 8 meV in the second, and that gain is counted. One that runs out of steps may have up to 50 meV left. The size correction (after Kumagai and Oba) uses a static permittivity of 10.2 to 11.0 by axis.", "Only the nearest neighbours are listed, so longer bonds may be left out.", "The remaining notes are on the crystal's structure and ground state.", "r²SCAN+rVV10 puts Cu's and Ag's filled d levels too high, so such a compound's gap is typically 0.6 to 1.1 eV too narrow, and can close."], "values": {"host_band_gap_eV": 1.63, "stable_charges": [2, 0], "transition_levels": [{"charges": "+2/0", "above_valence_band_eV": 0.66, "below_conduction_band_eV": 0.97}]}, "structure": {"cell": {"a": 8.453, "b": 8.481, "c": 7.111, "beta": 126.01}, "sites": [["Ag", "4a", 0, 0.1519, 0], ["In", "4a", 0.0113, 0.3753, 0.504], ["Se", "4a", 0.1328, 0.1187, 0.746], ["S", "4a", 0.1329, 0.3884, 0.2602]], "relaxed_in": "r²SCAN+rVV10", "starting_structure": "a calculated one from the Open Quantum Materials Database"}, "ground_state": {"method": "r²SCAN+rVV10", "program": "our DFT code", "energy_above_hull_meV_per_atom": 5, "magnetic_order": "none"}, "notes_on_the_results": {"notes": ["VASP then ran DD-RSH-CAM on five of the defect's structures and on the perfect cell, with the atoms held. Those are the states that were stable in r²SCAN or might become so, and the hybrid hasn't tested any other charge. The valence-band top is the perfect cell's highest level, moved by r²SCAN's step from its k-point to the true top, and the gap of 1.6 eV is DD-RSH-CAM's by our DFT code. DD-RSH-CAM's share of exact exchange falls from 100% at short range to 14% at long range, which is the inverse of the crystal's electronic permittivity, and is half way between at 0.4 Å.", "As the Fermi level rises through the gap, the defect's charge goes from +2 to 0. (+2/0) lies 0.66 eV above the valence-band top and 0.97 eV below the conduction-band bottom. It takes more than one electron at once (negative U), and there the charge +1 lies at most 0.66 eV higher (as 0 with a free hole). No negative state was found to be stable in the gap (though the crossing (0/−1) lies only 0.10 eV inside the conduction band).", "Counting from the valence-band top, the study from r²SCAN+rVV10's energies, in HSE06's gap of 1.2 eV, has (+2/0) at 0.18 eV. That puts (+2/0) 1.04 eV below HSE06's conduction-band bottom.", "At a charge of +2, one In atom nearby moves 1.0 Å away from the site, and then has 1 S at 2.45 Å and 2 Se at 2.52 Å, while one other In atom moves 0.8 Å away from the site. At a charge of 0, its 2 nearest In (at first 2.49 Å away) move about 0.45 Å inwards, and its 2 nearest Ag (at first 2.50 to 2.54 Å away) move about 0.8 Å inwards."]}, "run_times": {"this_property": ["Our DFT code, r²SCAN DFPT permittivity and Born charges with their ground state (8 atoms, 200 k-points, further k-points of its own for the field's response): 95 s on 16 vCPUs (AMD EPYC).", "Our DFT code, RPA@r²SCAN dielectric matrix at one q-point with its ground state (8 atoms, 4 k-points, 860 empty bands, 150 eV screening cutoff): 26 s on 16 vCPUs (AMD EPYC).", "Our DFT code, DD-RSH-CAM single point (8 atoms, 75 k-points): 84 s on 16 vCPUs (AMD EPYC).", "Our DFT code, DD-RSH-CAM's screened stand-in single point with band energies (8 atoms, 75 k-points, bands at 1 k-point): 1.9 min on 16 vCPUs (AMD EPYC).", "Our DFT code, r²SCAN single point, 2 runs (8 atoms): 11 s (48 k-points) and 23 s (200 k-points) on 4 vCPUs (AMD EPYC).", "Our DFT code, r²SCAN single point with band energies (8 atoms, 120 k-points, bands at 172 k-points): 20 s on 16 vCPUs (AMD EPYC).", "Our DFT code, r²SCAN single point with band energies, 2 runs (8 atoms): 12 s (100 k-points, bands at 4 k-points) and 19 s (120 k-points, bands at 5 k-points) on 4 vCPUs (AMD EPYC).", "Our DFT code, HSE06 single point with band energies (8 atoms, 75 k-points, bands at 1 k-point): 78 s on 16 vCPUs (AMD EPYC).", "Our DFT code, r²SCAN DFPT Γ-point phonons, permittivity and Born charges with their ground state (8 atoms, 200 k-points, further k-points of its own for the field's response): 2.6 min on 16 vCPUs (AMD EPYC).", "pydefect, finite-size charge corrections, 20 runs: 2 to 4 s each on 4 vCPUs, summing to 51 s.", "Its runs, timed or not, include those on the perfect crystal, and the semilocal search for the defect's structures."]}}